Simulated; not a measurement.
{"formula": "Cs2CuAl3F12", "space_group": "R-3m", "property": "Bader charges", "method": {"name": "r²SCAN, with Bader's analysis of the density", "program": "our DFT code", "known_error": "In our tests on over 100 crystals, our DFT code's and VASP's mean charges of an element differed by 0.01 e in the median, and by about 0.3 e at most, in perchlorates, where our DFT code's match a calculation with all the electrons."}, "notes": ["A Bader charge is not an oxidation state: in a salt it's usually smaller, and in an alloy it also counts how the atoms share the space.", "Our own script averages the atoms' charges, and gives any maximum of the density on a bond between two like atoms of a non-metal or metalloid to those atoms.", "The remaining notes are on the crystal's structure and ground state.", "r²SCAN puts Cu's and Ag's filled d levels too high, so such a compound's gap is typically 1 to 2 eV too narrow, and can close."], "structure": {"cell": {"a": 7.012, "c": 18.074}, "sites": [["Cs", "6c", 0, 0, 0.3786], ["Cu", "3a", 0, 0, 0], ["Al", "9d", 0.5, 0, 0.5], ["F", "18h", 0.1251, 0.8749, 0.1733], ["F", "18h", 0.1541, 0.8459, 0.9305]], "relaxed_in": "r²SCAN", "starting_structure": "a calculated one from the Alexandria database"}, "values": {"mean_charges_e": {"Cs": 0.94, "Cu": 0.84, "Al": 2.64, "F": -0.89}, "mean_basin_volumes_Å3": {"Cs": 34.9, "Cu": 12.8, "Al": 3.0, "F": 13.7}}, "ground_state": {"method": "r²SCAN", "program": "our DFT code", "energy_above_hull_meV_per_atom": 36, "magnetic_order": "none"}, "run_times": {"this_property": ["Our DFT code, r²SCAN single point with Bader charges (18 atoms, 162 k-points): 31 s on 4 vCPUs (Intel Xeon)."]}}